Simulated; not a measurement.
{"formula": "HfRhPtCu", "space_group": "Pmmm", "property": "optical response and colour of a metal", "method": {"name": "r²SCAN", "program": "dft", "known_error": "In our tests on 21 metals, its reflectance near 633 nm missed the measured one by 4 percentage points in the median, but by 19 to 28 in copper, TiN and AuAl₂, and in an earlier test by 38 in VN."}, "notes": ["The spectrum is that of independent particles, without local fields or spin–orbit coupling. The free electrons' damping isn't calculated, but taken as 0.1 eV. The transitions between bands are smeared by 0.1 eV, and their lifetimes, which would smooth peaks and dips, are left out.", "A reflectance is a flat surface's at normal incidence, and the colour is that of its mirror reflection in daylight. They and ε are means over polarisations. The film is free-standing and has that mean ε, and the sunlight is AM1.5G. The sphere is far smaller than the wavelength, and a value for a range is a mean over photon energy.", "r²SCAN puts the filled d bands of Cu too high, so any transitions from them begin too low, in a true metal by some tenths of an eV.", "The lowest plasmon is taken as the first energy at which ε₁ rises through zero with an ε₂ under 2, or under 5 if that zero is sharp. The strongest peak of energy loss can lie far higher. Over 8 eV ε₁ often grazes zero, so the plasmon can be many eV wide, and another zero could have counted. Its energy hasn't been tested against measurement."], "values": {"unscreened_plasma_energy_of_free_electrons_eV": 2.93, "least_unscreened_plasma_energy_over_polarisations_eV": 2.85, "polarisation_of_plasmon_and_onset": "none, as they are those of the mean ε", "lowest_plasmon_eV": 13.88, "interband_onset_eV": null, "reflectance_percent": {"450 nm": 61, "550 nm": 60, "633 nm": 58, "650 nm": 58}, "permittivity_at_633_nm": {"ε1": 23, "ε2": 35}, "interband_ε2": {"0.5 eV": 7.7, "0.75 eV": 9.6, "1 eV": 13, "1.25 eV": 17, "1.5 eV": 24, "2 eV": 36, "3 eV": 24, "5 eV": 10}, "colour_CIELAB": {"L*": 82, "a*": -1, "b*": -1, "C*": 1}, "sunlight_absorbed_by_an_opaque_piece_percent": 44, "daylight_through_a_10_nm_film_percent": 10, "width_of_hyperbolic_range_eV": 0.0, "absorption_of_a_small_sphere_in_water_um2_per_um3": {"400 to 700 nm": 7.6, "700 to 1350 nm": 1.8}, "mean_interband_ε2_from_800_to_2500_nm": 14}, "structure": {"cell": {"a": 3.669, "b": 3.957, "c": 4.122}, "sites": [["Hf", "1a", 0, 0, 0], ["Rh", "1f", 0.5, 0.5, 0], ["Pt", "1d", 0.5, 0, 0.5], ["Cu", "1g", 0, 0.5, 0.5]], "relaxed_in": "r²SCAN", "starting_structure": "a calculated one from the Alexandria database"}, "ground_state": {"method": "r²SCAN", "program": "dft", "energy_above_hull_meV_per_atom": 0, "magnetic_order": "none"}, "notes_on_the_results": {"notes": ["The free electrons' plasma energy is 2.93 eV (2.9 along a, 2.9 along b and 3.0 along c). The mean ε₁ first rises through zero at 0.48 eV, but with an ε₂ of 15 that is too damped to count as a plasmon. The lowest zero that is sharp, or has little loss, is the plasmon at 13.88 eV.", "Up to 8 eV, the mean ε₂ of the transitions between bands has a local peak of 39 at 2.2 eV. It is already over 1 at 0.3 eV, the lowest energy that is looked at, so no onset is given. A clear window, in which it stays under 1 just above the plasmon, is looked for only where the plasmon lies under 5 eV.", "At 633 nm, depending on the polarisation, it reflects 60% along a, 56% along b and 59% along c, a contrast of 3 points by the unrounded values.", "The absorption of a small sphere of it in water has no strong, clear peak between 0.5 and 5 eV, but rises to 53 μm² per μm³ by 5 eV. The sphere's plasmon needs ε₁ near −3.5 and a small ε₂.", "From 2.55 eV to 3.27 eV, ε₁ is negative for one polarisation and positive for another. But to count as hyperbolic it has to be larger in size than ε₂ in both, and no such range is 0.05 eV wide. Within that stretch it comes nearest at 2.65 eV, where ε is −5.1 + 39i along a, 3.7 + 30i along b and −2.2 + 29i along c."]}, "run_times": {"this_property": ["r²SCAN single point with independent-particle optics (4 atoms, 1,008 k-points, 504-point k-mesh for the optics, 75 bands, k·p interpolation between the k-points): 73 s on 4 vCPUs (AMD EPYC)."]}}